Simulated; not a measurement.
{"step": "TiF4* → TiF3* + F*", "covered_by": "F*, 24 in the cell, or 17.5 a nm²", "face": "γ-TiAl(110)", "about": "Part of a network of reactions for the thermal atomic layer deposition of TiAl on itself. The slab was cut from the crystal at rev-vdW-DF2's lattice (a = 2.808, c = 4.064 Å), and is 8.4 Å thick, with its lowest 57% of atoms held and Al outermost. Its indices are those of the usual four-atom cell, whose a is √2 times that one. In rev-vdW-DF2 it had the lowest surface energy, by only 1 to 3%, of 8 endings of 5 low-index faces that aren't polar, each in its smallest cell, at chemical potentials midway between those of the film's equilibria with its two neighbouring solids. In rev-vdW-DF2's tests of this slab with Cl, CO and an adatom, a finer k-mesh than the energies' moved an energy of adsorption by up to 0.02 eV (1.3%), a wider cell (where the site was the same) by 0.02 eV (1.4%), and more held layers by 0.09 eV (6.0%), where the percentages are of those energies' mean size. The film is taken to be this form of the crystal, though it may grow in another, or be amorphous. The clean slab has no moment in rev-vdW-DF2, but r²SCAN+rVV10 has a magnetic state that is 5 meV an atom lower, which isn't used.", "method": "Plane-wave PAW DFT in our DFT code. rev-vdW-DF2 made the structures and vibrations, from starts that learned potentials proposed, and r²SCAN+rVV10, optB88-vdW and RPBE are single points on those structures. optB88-vdW is close kin to rev-vdW-DF2, so their agreement shows little. RPBE has no dispersion, so it binds large fragments too weakly, to the slab and to each other. A star marks what is adsorbed. Energies are electronic, with no zero-point energy unless they say so. PET-MAD ran with D3 dispersion. The slab is Al48Ti36, with its lowest 48 atoms held, in a cell of 1.37 nm² by 27.5 Å, with a dipole correction. Its k-mesh is 2×2 shifted for structures and 3×3 for energies, which are extrapolated from a Gaussian smearing of 0.2 eV. Each energy had a search for lower electronic states. rev-vdW-DF2's also tested for a magnet, and the other methods have spin only where it found one. In a bond or a structure the slab's atoms are marked (s) and the layer's (l), and z is from the slab's highest atom under the layer alone. Atoms count as bonded within 1.22 times the sum of their covalent radii plus 0.1 Å, and hollows of different stacking aren't told apart. Wavenumbers are with the slab held still, so by the reduced mass the stretch of a bond to one of its atoms is too low, by up to about half where that atom is much the lighter. The layer is held still too, so the stretch of a heavy atom's bond to one of its light atoms can be several times too low. The layer's copies are spectators, and whatever the equation names is added to them. Every structure has that same count, which stay whole on the slab but are arranged anew, and its energy is taken against the layer alone, as its own search arranged it, which needn't be the lowest way. What is added can squeeze the spectators into the rest of a small cell, which can cost more than on a wide face at this coverage. Only a metal atom that is added, bare or in a complex, may bond to spectators, and not if one of its ligands is their like. Any other bond to one counts as another species, and so as another step. Whether such a layer would form, or last at a process's temperature, isn't tested here. Each reactant and product is at its lowest found, in a cell of its own with the whole layer. But TiF4* was sought by landing the free molecule, so a lower form may lie behind a barrier. A path may pass through such a form, and the values still count from the given one.", "the_layer_alone_in_rev-vdW-DF2": {"copies_by_their_bonds": {"F to 2 Al": 16, "F to 1 Al and 2 Ti": 8}, "copies_under_a_slab_atom": 2, "it_rebuilds_the_face": "It moves atoms of the slab by up to about 1.3 Å."}, "search": "The learned potential PET-MAD began 36 scans and 80 guesses with the bonds half made, tried tops in 64 further arrangements of the spectators, and refined the lowest.", "known_errors": ["Against 15 barriers of small molecules on Ru, Rh, Ir and NiAl, derived from measurements (three are those of functionals that match molecular beams, one of them RPBE), the mean absolute error was 0.41 eV (46% of the mean size) in rev-vdW-DF2, 0.50 (55%) in r²SCAN+rVV10, 0.35 (39%) in optB88-vdW and 0.16 (18%) in RPBE. On average rev-vdW-DF2 put the 7 from the gas 0.56 eV (77%) too low, the 5 splittings on the surface 0.29 eV (31%) too low and the 3 recombinations 0.28 eV (22%) too high. In rev-vdW-DF2, 29 differences between them of over 0.2 eV (0.87 on average) were 58% off, and 86% had the right sign. So rev-vdW-DF2 missed our pass mark (0.2 eV and 25%, with differences under 50% off and 85% right in sign). RPBE met it. Trends between faces are barely tested. No measured case had a halogen, a precursor or a large ligand, or was on Mo or a silicide.", "In all 26 whole reactions that were checked against tabulated enthalpies (of metal halides, carbonyls and RuO₄), all four methods put the way from the gaseous precursor to the film too far uphill, by a mean 1.6 to 1.9 eV a molecule (47% to 57% of the mean size). Their spread doesn't show this error, and how it's shared among the steps is unknown.", "That check is of clean faces. Among spectators only two values were checked, water's binding among O on Ru and CO's barrier to burning among O on Rh (with 0.44 of a layer, against the measured 0.5), and the mean absolute error was 0.18 eV (20% of the mean size) in rev-vdW-DF2, 0.33 (37%) in r²SCAN+rVV10, 0.18 (21%) in optB88-vdW and 0.27 (30%) in RPBE. These are too few for a pass.", "A lower arrangement may exist. A fragment that is no step's reactant has seldom had such a start.", "Of 161 random states and tops on covered faces, a search twice as long from another seed found one lower by over 0.1 eV for 29 (18%), by 1.12 eV at most, and only a higher one for 25. It found one for 1 of the 2 that had none.", "In 14 random cases with no spin in the narrower cells, VASP's r²SCAN+rVV10 gave the saddles' heights over their two ends within 0.008 eV of this program's on average (1.0% of their mean size), and 0.04 eV at worst."], "outcome": "Its barrier is unknown, which doesn't show that the step is slow. At the top that was found, a spectator had reacted or been pushed off, or an atom of the slab had left its site. That may mean that the layer leaves it no room or reacts with it, or only that the search failed.", "notes": ["TiF4* is bound differently on the clean face (Ti to 4 Al and 1 Ti; F to 1 Al (×4)), so the two faces' values are of unlike states."], "doubts": ["Some of these results are doubtful; see the notes after them."], "notes_on_the_results": {"doubts": ["TiF4*, with the layer, moves an atom of the slab by about 1.29 Å, so it doesn't simply lie on the face as that was cut.", "In rev-vdW-DF2 1 of 6 starts of TiF4* didn't stay as they were. The lowest of those moved an atom of the surface by 1.9 Å, 0.49 eV above the given state."]}, "run_times": ["a search for a fragment's layers with the learned potential PET-MAD (116 atoms): 7,707 s on 16 vCPUs (AMD EPYC).", "anneals by molecular dynamics, and relaxations with a learned potential, and not DFT (108 atoms): 77 s on one shared H100.", "relaxations with a learned potential, and not DFT (108 atoms): 2 s on one shared H100.", "rev-vdW-DF2 relaxation of a slab in our DFT code, 4 runs (108 atoms): 86 to 126 s each on 16 vCPUs (AMD EPYC).", "rev-vdW-DF2 single point on a slab in our DFT code, with a search for lower electronic states, 3 runs (108 to 113 atoms): 35 to 525 s each on 16 vCPUs (AMD EPYC, Intel Xeon).", "a search for a fragment's poses with the learned potential PET-MAD (89 atoms): 943 s on 16 vCPUs (AMD EPYC).", "a search for a step's saddles with the learned potential PET-MAD, 2 runs (89 to 113 atoms): 727 to 1,303 s each on 16 vCPUs (AMD EPYC).", "a search for a fragment's poses among spectators with the learned potential PET-MAD (113 atoms): 1,648 s on 16 vCPUs (Intel Xeon).", "rev-vdW-DF2 search for a saddle and its ends in our DFT code, with the learned potential PET-MAD choosing the steps (113 atoms): 3,250 s on 16 vCPUs (Intel Xeon).", "r²SCAN+rVV10 single point on a slab in our DFT code, with a search for lower electronic states, 2 runs (108 to 113 atoms): 263 to 571 s each on 16 vCPUs (AMD EPYC, Intel Xeon).", "optB88-vdW single point on a slab in our DFT code, with a search for lower electronic states (108 atoms): 70 s on 16 vCPUs (AMD EPYC).", "RPBE single point on a slab in our DFT code, with a search for lower electronic states (108 atoms): 67 s on 16 vCPUs (AMD EPYC).", "rev-vdW-DF2 single point on a slab in our DFT code, with a search for lower electronic states (113 atoms): 386 s on 32 vCPUs (Intel Xeon).", "optB88-vdW single point on a slab in our DFT code, with a search for lower electronic states (113 atoms): 390 s on 32 vCPUs (Intel Xeon).", "RPBE single point on a slab in our DFT code, with a search for lower electronic states (113 atoms): 684 s on 32 vCPUs (Intel Xeon).", "rev-vdW-DF2 force constants of an adsorbate by finite differences in our DFT code (113 atoms): 704 s on 16 vCPUs (AMD EPYC)."]}